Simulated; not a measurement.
{"formula": "LiTiCl4", "space_group": "P2/m", "property": "effective masses", "method": {"name": "r²SCAN+U+rVV10 without spin–orbit coupling or phonons, as the bare bands' conductivity masses, averaged over each edge's carriers at 300 K", "program": "The DFT code and BoltzTraP2 26.3.1"}, "notes": ["The layers lie in the ab plane.", "A carrier's mass is the harmonic mean over directions.", "The distance to the next band is the least at one k-point, among the states within 0.1 eV of the edge.", "The moments are held in their order, which a real crystal may have lost at 300 K. Another order, even of nearly the same energy, can halve or double a heavy mass.", "Values are capped at 50 mₑ. A heavier mass is only rough, and the interpolation's noise can make it far too light.", "These masses can depend strongly on the U, and with the same U two codes differed by a quarter in one of our tests. Real carriers in such a crystal may hop as small polarons, which are left out.", "The remaining notes are on the crystal's structure and ground state.", "In our tests on five chlorides and bromides, the gap in r²SCAN with a U was up to 1.5 eV too narrow.", "r²SCAN+U+rVV10 can choose the wrong magnetic order, or give one to a crystal that really has none.", "A U can give moments to a compound with one d electron that really has none, as it does the metal SrVO₃, and VO₂, whose ions really pair."], "caution": "Some of these results are doubtful; see the notes after them.", "values": {"electron_mass_mₑ": 14, "electron_masses_by_direction_mₑ": {"at 2° from a": 6.1, "at 2° from the normal to the ab plane": 28, "along b": "over 50"}, "electron_mass_within_layers_mₑ": 11, "electron_density_of_states_mass_mₑ": 14, "effective_density_of_conduction_states_at_300_K_per_cm3": 1.3e+21, "distance_to_the_next_conduction_band_of_its_spin_eV": 0.01, "hole_mass_mₑ": 4.9, "hole_masses_by_direction_mₑ": {"along b": 1.7, "at 5° from a": "over 50", "at 5° from the normal to the ab plane": "over 50"}, "hole_mass_within_layers_mₑ": 3.3, "hole_density_of_states_mass_mₑ": 13, "effective_density_of_valence_states_at_300_K_per_cm3": 1.2e+21, "distance_to_the_next_valence_band_of_its_spin_eV": 1.38}, "structure": {"cell": {"a": 6.187, "b": 3.607, "c": 5.79, "beta": 90.07}, "sites": [["Li", "1a", 0, 0, 0], ["Ti", "1e", 0.5, 0.5, 0], ["Cl", "2m", 0.3403, 0, 0.2402], ["Cl", "2n", 0.1846, 0.5, 0.7686]], "relaxed_in": "r²SCAN+U+rVV10 (U = 1.4 eV on Ti)", "starting_structure": "a calculated one from the Alexandria database"}, "ground_state": {"method": "r²SCAN+U+rVV10", "program": "dft", "energy_above_hull_meV_per_atom": 0, "magnetic_order": "antiferromagnetic"}, "notes_on_the_results": {"notes": ["Electrons: 6.12 mₑ at 2° from a, 27.9 at 2° from the normal to the ab plane and 76 along b, with a harmonic mean of 14.1. Within the layers the mass runs from 6.13 mₑ along a to 76 along b, with a harmonic mean of 11.3, or 10.9 with the heavier counted as 50. Their density-of-states mass, with all bands and valleys, is 13.9 mₑ. At the edge's own wavevector, the next band of its spin lies 0.23 eV higher. Among the states within 0.1 eV of the edge, that vertical distance falls to about 0.01 eV.", "Holes: 1.66 mₑ along b, 130 at 5° from a and 510 at 5° from the normal to the ab plane, with a harmonic mean of 4.90. Within the layers the mass runs from 1.66 mₑ along b to 130 along a, with a harmonic mean of 3.27, or 3.21 with the heavier counted as 50. Their density-of-states mass, with all bands and valleys, is 13.2 mₑ. At the edge's own wavevector, the next band of its spin lies 1.84 eV lower. Among the states within 0.1 eV of the edge, that vertical distance falls to about 1.38 eV.", "The magnetic cell is twice as large as the crystal's primitive cell. That folds the bands, so the next band can be the same one, brought from another wavevector."], "on_the_method": {"known_error": "We have no test on magnets or on bands as narrow as its electrons' and holes', whose masses depend strongly on the functional and the U, and whose real carriers often hop as small polarons."}}, "run_times": {"this_property": ["r²SCAN+U+rVV10 single point with band energies, 6 runs (12 atoms, 160 k-points, spin-polarised): from 7 s (bands at 65 k-points) to 20 s (bands at 320 k-points) on 16 vCPUs, summing to 70 s.", "BoltzTraP2, band interpolation and Boltzmann transport (12 atoms, 6 bands, 575 irreducible k-points): 5 s on 4 vCPUs (Intel Xeon).", "Together these used 19 vCPU-minutes."]}}